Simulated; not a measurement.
{"material": "amorphous SiO₂/largely crystalline HfO₂ with an oxide layer of 75% Sn and 25% Mo", "family": "dipole layers between amorphous silica and largely crystalline hafnia", "design": {"dopant": "Sn", "codopant": "Mo", "share": 25}, "added_cations_1e14_per_cm2": {"Mo": 1.81, "Sn": 5.44}, "method": "Learned potentials made this structure. NEP89 quenched the two films, and PET-MAD relaxed them, and then, with every mass set to 25 u, melted the middle of the stack at 5000 K, held it at 3200 K for 4.5 ps, cooled it to 1400 K in 9 ps and then to 100 K, and relaxed it. r²SCAN at 500 eV (PAW, Γ point, dipole correction) then relaxed it for up to 12 steps, towards 0.12 eV/Å. Atoms tagged 0 stayed where the potentials put them, and those tagged 2 moved as one body. The undoped stacks' and crystalline oxides' values were calculated beforehand in the DFT code, with the same PAW files. A threshold shift is the vacuum step of a blank, which is the same stack with a layer of HfO₂, less this stack's.", "check_against_measurements": "This method missed its check: for six elements, differences between mean shifts were 0.32 V off, where 0.25 was allowed and predicting no change gives 0.44. That supports a large change's direction, and not its size. The other quantities are unchecked. No measured shift was compared for Mo. No measured shift was compared for Sn.", "limits": "There is no silicon channel, gate metal or fixed charge, and the layer was put at the interface by hand. The potentials have no explicit long-range electrostatics. PET-MAD's energies favour large dipoles more than r²SCAN's do, so it probably exaggerates differences between layers. The slab's free faces can set its gap. The melt's height is fixed by an assumed volume for each oxide, which the added thickness mostly repeats.", "note": "This is one small glass. Its step scatters from glass to glass by 0.6 to 1.2 V, depending on the layer, so only the mean of many is a prediction. A state's shares are as the DFT code divides it among the atoms, and another division would give other shares.", "zero_of_the_shifts": "The blank only adds HfO₂ to HfO₂, which should shift nothing, yet its vacuum step lies 0.26 ± 0.05 V from that of the stack with no layer, for an unknown cause. So the zero of these shifts is unsure by about that much, and those from the blank were mostly more negative than the measured ones. This layer's mean shift is negative from the blank and positive from the stack with no layer, so the calculation doesn't show which way it moves a threshold.", "threshold_shift_of_all_cells_V": {"mean": -0.128, "standard_error": 0.074, "cells": 120, "mean_from_the_stack_with_no_layer": 0.146}, "r2SCAN": {"vacuum_step_hafnia_less_silica_eV": -1.376, "slab_gap_eV": 2.392, "highest_filled_state_shares": {"O": 0.95, "Si": 0.0, "Hf": 0.05, "Sn": 0.0, "Mo": 0.0}, "lowest_empty_state_shares": {"O": 0.44, "Si": 0.02, "Hf": 0.03, "Sn": 0.16, "Mo": 0.36}, "threshold_shift_V": -0.269, "largest_force_left_eV_per_angstrom": 0.093, "dopants": {"Mo": {"effective_coordination_number": 3.86, "oxygen_bond_angstrom": 1.78, "share_of_its_oxygens_on_Si": 0.11, "share_of_its_oxygens_on_Hf": 0.44}, "Sn": {"effective_coordination_number": 4.93, "oxygen_bond_angstrom": 2.035, "share_of_its_oxygens_on_Si": 0.32, "share_of_its_oxygens_on_Hf": 0.55}}, "Si_O_Si_bridges": 41, "oxygens_on_one_Si": 14, "O_O_bonds": 0}, "structure_from_the_learned_potentials": {"cell_angstrom": [10.5, 10.5, 30.0], "elements": "O O O O O O Si Si Si O O O Si O Si Si Si Si O O O O O Si O O O Si O O Si O O O Si O O O Si O O Si O O O O O Si Si O Si O O O O O Si O O Si O Si O Si Si Si O O Si O O O O Hf Hf O Hf Hf O O Hf O O O Hf O O O O O O O Hf O Hf O O O O O Hf Hf O O O Hf Hf Hf O Hf O Hf O O O Hf O Hf O O O O O Hf O O O O O Hf O O Hf O Hf O O O Hf O O Hf Hf O Sn Sn O O O O O Sn O Sn O Mo O Sn Mo O O O Sn O O O O O O O", "tags": "11001100000011010001100001110101101101101100000100001011100001010101011112222112122221212122212121222122211211112112121221211112221211111111221211111111111111111111111111", "positions_angstrom": [[1.144, 3.633, 11.128], [8.803, 7.184, 13.38], [2.245, 6.961, 6.038], [9.739, 0.756, 5.251], [0.466, 1.14, 11.037], [6.668, 10.226, 10.366], [4.377, 3.445, 6.819], [8.325, 4.834, 6.6], [2.793, 5.748, 6.966], [3.972, 4.904, 6.187], [1.731, 2.239, 8.889], [9.006, 8.667, 5.579], [3.888, 0.972, 11.484], [3.794, 5.261, 15.46], [6.05, 4.673, 8.827], [6.83, 0.564, 11.743], [5.438, 9.182, 6.655], [8.047, 7.608, 6.376], [8.058, 1.578, 7.022], [3.48, 2.538, 11.584], [3.448, 7.132, 10.999], [2.16, 9.079, 7.788], [0.265, 2.458, 6.828], [9.608, 6.411, 8.61], [4.755, 3.789, 8.379], [7.052, 3.935, 9.885], [9.274, 5.779, 17.275], [1.139, 10.205, 11.314], [3.973, 8.956, 5.98], [8.733, 4.267, 12.037], [6.451, 1.424, 6.9], [7.602, 1.967, 11.496], [7.12, 5.487, 15.112], [10.213, 9.863, 7.458], [8.234, 3.298, 10.801], [9.534, 2.905, 9.84], [1.187, 9.284, 5.381], [5.491, 6.004, 9.573], [2.251, 0.261, 19.973], [9.506, 5.06, 7.712], [9.171, 6.184, 10.116], [2.71, 3.938, 11.416], [5.422, 9.258, 8.298], [1.712, 4.614, 7.438], [3.032, 2.526, 6.705], [6.487, 8.022, 6.249], [5.645, 2.652, 6.188], [3.88, 6.158, 9.752], [9.346, 2.083, 6.162], [3.34, 6.514, 8.279], [2.411, 8.58, 6.252], [6.914, 4.845, 7.446], [5.29, 0.788, 12.289], [8.411, 7.38, 7.985], [0.845, 9.404, 9.945], [7.692, 10.119, 12.676], [0.578, 2.468, 10.14], [0.404, 7.352, 8.382], [8.251, 6.157, 5.662], [1.647, 2.975, 7.46], [6.047, 0.08, 6.096], [2.435, 6.616, 12.196], [5.942, 1.275, 8.432], [6.737, 3.649, 17.705], [10.173, 9.781, 5.837], [5.516, 0.002, 9.287], [8.738, 3.546, 5.678], [4.128, 0.441, 9.976], [0.667, 8.96, 8.402], [0.347, 5.766, 14.637], [2.511, 7.508, 13.563], [8.998, 0.463, 17.749], [4.12, 2.355, 14.233], [1.952, 4.26, 23.216], [8.949, 4.253, 23.223], [0.2, 0.118, 22.925], [0.205, 6.843, 24.318], [7.063, 8.808, 16.982], [6.38, 0.834, 20.467], [7.203, 5.368, 22.938], [4.87, 0.93, 18.761], [7.203, 0.119, 22.932], [5.454, 5.699, 24.749], [0.184, 2.84, 22.734], [3.701, 1.59, 24.318], [8.046, 8.472, 18.753], [1.95, 0.45, 24.735], [2.634, 0.024, 11.926], [5.449, 2.888, 24.702], [3.816, 7.985, 19.172], [1.96, 8.143, 24.681], [3.719, 8.092, 22.729], [0.196, 1.591, 24.317], [3.761, 7.649, 16.285], [3.71, 6.845, 24.317], [0.358, 3.991, 18.966], [8.956, 8.14, 24.695], [7.427, 4.525, 18.905], [1.956, 5.703, 24.741], [1.944, 2.89, 24.684], [5.456, 9.505, 23.213], [0.269, 8.048, 20.637], [8.952, 0.445, 24.742], [3.705, 0.119, 22.923], [5.46, 8.141, 24.692], [7.229, 2.9, 20.591], [7.408, 6.596, 19.329], [5.455, 4.254, 23.225], [1.862, 3.836, 21.173], [3.613, 3.228, 20.564], [3.634, 5.08, 19.464], [3.446, 4.397, 17.508], [5.447, 0.445, 24.74], [8.862, 3.993, 21.152], [4.561, 1.069, 16.661], [7.199, 1.591, 24.325], [5.903, 6.753, 20.512], [8.951, 9.504, 23.216], [8.838, 1.703, 20.073], [8.958, 5.698, 24.746], [3.709, 2.84, 22.736], [7.375, 0.041, 15.568], [3.707, 5.367, 22.933], [8.97, 6.124, 15.363], [1.83, 9.533, 20.958], [1.918, 5.83, 17.291], [0.811, 8.005, 18.646], [8.943, 2.888, 24.7], [7.197, 2.838, 22.74], [1.954, 9.509, 23.209], [9.136, 9.438, 21.014], [0.202, 5.366, 22.932], [0.22, 5.86, 18.524], [1.777, 6.742, 20.815], [7.992, 10.396, 19.671], [9.446, 6.591, 20.016], [6.266, 10.143, 18.214], [0.462, 9.346, 12.506], [3.805, 6.768, 20.615], [3.673, 2.701, 18.604], [0.199, 8.09, 22.732], [7.208, 6.845, 24.324], [0.038, 2.897, 20.542], [7.209, 8.089, 22.734], [0.946, 9.446, 14.393], [9.644, 6.012, 11.982], [1.071, 1.313, 19.923], [6.232, 8.236, 15.074], [9.65, 10.135, 14.794], [2.435, 3.007, 16.328], [2.824, 5.052, 12.614], [2.549, 8.391, 17.711], [6.254, 2.44, 18.677], [5.474, 6.407, 15.752], [10.029, 2.018, 15.566], [8.663, 1.262, 16.212], [1.279, 8.253, 15.947], [8.038, 8.977, 14.159], [3.317, 1.666, 15.531], [0.946, 6.602, 11.598], [3.635, 1.038, 20.46], [2.795, 10.318, 18.448], [2.144, 6.454, 15.278], [2.261, 0.298, 14.962], [8.666, 8.017, 15.91], [5.458, 4.418, 17.093], [3.242, 4.727, 10.132], [7.698, 2.844, 16.636], [5.446, 3.846, 21.112], [6.348, 6.995, 17.539]]}, "structure_after_r2SCAN": {"cell_angstrom": [10.5, 10.5, 30.0], "elements": "O O O O O O Si Si Si O O O Si O Si Si Si Si O O O O O Si O O O Si O O Si O O O Si O O O Si O O Si O O O O O Si Si O Si O O O O O Si O O Si O Si O Si Si Si O O Si O O O O Hf Hf O Hf Hf O O Hf O O O Hf O O O O O O O Hf O Hf O O O O O Hf Hf O O O Hf Hf Hf O Hf O Hf O O O Hf O Hf O O O O O Hf O O O O O Hf O O Hf O Hf O O O Hf O O Hf Hf O Sn Sn O O O O O Sn O Sn O Mo O Sn Mo O O O Sn O O O O O O O", "tags": "11001100000011010001100001110101101101101100000100001011100001010101011112222112122221212122212121222122211211112112121221211112221211111111221211111111111111111111111111", "positions_angstrom": [[1.127, 3.623, 11.105], [8.872, 6.983, 13.366], [2.245, 6.961, 6.038], [9.739, 0.756, 5.251], [0.515, 1.122, 11.08], [6.669, 10.148, 10.368], [4.377, 3.445, 6.819], [8.325, 4.834, 6.6], [2.793, 5.748, 6.966], [3.972, 4.904, 6.187], [1.731, 2.239, 8.889], [9.006, 8.667, 5.579], [3.885, 0.911, 11.489], [3.865, 4.842, 15.405], [6.05, 4.673, 8.827], [6.83, 0.432, 11.779], [5.438, 9.182, 6.655], [8.047, 7.608, 6.376], [8.058, 1.578, 7.022], [3.437, 2.472, 11.649], [3.44, 7.082, 11.021], [2.16, 9.079, 7.788], [0.265, 2.458, 6.828], [9.608, 6.411, 8.61], [4.755, 3.789, 8.379], [7.032, 3.869, 9.883], [9.329, 5.248, 17.188], [1.137, 10.156, 11.336], [3.973, 8.956, 5.98], [8.742, 4.132, 12.009], [6.451, 1.424, 6.9], [7.612, 1.836, 11.497], [7.255, 5.026, 15.005], [10.213, 9.863, 7.458], [8.207, 3.174, 10.776], [9.519, 2.807, 9.819], [1.187, 9.284, 5.381], [5.49, 5.988, 9.592], [2.21, -0.327, 20.009], [9.506, 5.06, 7.712], [9.143, 6.16, 10.104], [2.703, 3.881, 11.42], [5.422, 9.258, 8.298], [1.712, 4.614, 7.438], [3.032, 2.526, 6.705], [6.487, 8.022, 6.249], [5.645, 2.652, 6.188], [3.873, 6.127, 9.755], [9.346, 2.083, 6.162], [3.34, 6.514, 8.279], [2.411, 8.58, 6.252], [6.914, 4.845, 7.446], [5.288, 0.699, 12.273], [8.411, 7.38, 7.985], [0.817, 9.4, 9.944], [7.606, 9.955, 12.775], [0.576, 2.422, 10.14], [0.404, 7.352, 8.382], [8.251, 6.157, 5.662], [1.647, 2.975, 7.46], [6.047, 0.08, 6.096], [2.413, 6.546, 12.19], [5.942, 1.275, 8.432], [6.808, 2.991, 17.649], [10.173, 9.781, 5.837], [5.53, -0.003, 9.29], [8.738, 3.546, 5.678], [4.142, 0.454, 9.962], [0.667, 8.96, 8.402], [0.436, 5.437, 14.58], [2.412, 7.377, 13.605], [8.904, -0.229, 17.84], [4.333, 1.908, 14.338], [1.938, 3.594, 23.236], [8.936, 3.588, 23.242], [0.187, -0.548, 22.944], [0.192, 6.177, 24.337], [7.051, 8.29, 17.009], [6.321, 0.269, 20.518], [7.19, 4.703, 22.957], [4.846, 0.356, 18.791], [7.19, -0.546, 22.951], [5.441, 5.033, 24.768], [0.171, 2.174, 22.753], [3.688, 0.924, 24.337], [8.019, 7.864, 18.761], [1.937, -0.216, 24.754], [2.657, -0.079, 11.895], [5.435, 2.222, 24.721], [3.771, 7.4, 19.204], [1.947, 7.477, 24.7], [3.706, 7.426, 22.748], [0.183, 0.925, 24.336], [3.741, 7.208, 16.306], [3.696, 6.179, 24.336], [0.336, 3.397, 18.965], [8.942, 7.474, 24.714], [7.442, 3.916, 18.845], [1.942, 5.037, 24.76], [1.93, 2.224, 24.703], [5.442, 8.839, 23.232], [0.251, 7.407, 20.654], [8.938, -0.221, 24.762], [3.691, -0.546, 22.942], [5.446, 7.475, 24.712], [7.205, 2.277, 20.595], [7.41, 5.976, 19.289], [5.441, 3.588, 23.244], [1.834, 3.203, 21.181], [3.598, 2.648, 20.579], [3.632, 4.508, 19.487], [3.54, 3.886, 17.515], [5.433, -0.221, 24.759], [8.837, 3.367, 21.158], [4.541, 0.436, 16.695], [7.186, 0.925, 24.344], [5.904, 6.146, 20.463], [8.937, 8.838, 23.234], [8.808, 1.057, 20.119], [8.945, 5.032, 24.766], [3.696, 2.175, 22.755], [7.351, -0.506, 15.677], [3.694, 4.701, 22.952], [9.059, 5.769, 15.318], [1.825, 8.922, 20.98], [1.967, 5.289, 17.26], [0.803, 7.41, 18.661], [8.929, 2.222, 24.719], [7.184, 2.172, 22.758], [1.94, 8.843, 23.228], [9.102, 8.78, 21.046], [0.188, 4.7, 22.951], [0.243, 5.256, 18.476], [1.769, 6.12, 20.829], [7.93, 9.764, 19.756], [9.455, 5.961, 19.968], [6.174, 9.477, 18.33], [0.451, 9.283, 12.508], [3.793, 6.192, 20.645], [3.736, 2.168, 18.614], [0.186, 7.425, 22.751], [7.194, 6.179, 24.343], [0.012, 2.297, 20.546], [7.196, 7.423, 22.753], [0.976, 9.047, 14.378], [9.67, 5.853, 11.928], [0.998, 0.68, 19.936], [6.212, 7.726, 15.046], [9.637, 9.79, 14.837], [2.555, 2.525, 16.335], [2.822, 4.994, 12.626], [2.52, 7.876, 17.745], [6.324, 1.781, 18.618], [5.587, 5.858, 15.674], [10.358, 1.33, 16.055], [8.843, 0.625, 16.305], [1.246, 7.874, 15.972], [7.957, 8.668, 14.185], [3.412, 1.173, 15.531], [0.945, 6.52, 11.554], [3.573, 0.485, 20.478], [2.769, 9.759, 18.49], [2.218, 6.09, 15.286], [2.286, -0.06, 14.821], [8.68, 7.609, 15.91], [5.531, 3.764, 17.002], [3.259, 4.683, 10.152], [7.832, 2.22, 16.609], [5.443, 3.227, 21.12], [6.363, 6.404, 17.48]]}, "run_times": ["melt and quench of 2 cells with the learned potential PET-MAD, 64 runs (170 atoms): 3,435 to 5,877 s each on 4 vCPUs (AMD EPYC, Intel Xeon).", "r²SCAN relaxation, 128 runs (170 atoms): 149 to 1,060 s each on 16 vCPUs (AMD EPYC, Intel Xeon).", "HSE06 single point, 3 runs (170 atoms): 478 to 799 s each on 16 vCPUs (AMD EPYC, Intel Xeon)."]}